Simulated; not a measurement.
{"formula": "NaHgSb", "space_group": "P6_3mc", "property": "plasma frequency and Fermi velocity", "method": {"name": "r²SCAN+rVV10", "program": "The DFT code and BoltzTraP2 26.3.1", "known_error": "In our tests on 28 metals, its plasma frequencies missed the measured ones by 13% in the median and were mostly too high, most of all in the magnets Fe and FeSn, at 1.7 and 2.6 times the measured."}, "notes": ["BoltzTraP2 interpolated the bands from 4878 irreducible k-points. The sums over the Fermi surface are at 300 K, without spin–orbit coupling. The plasma frequency is Drude's, unscreened. All electrons are taken to have one mean free path λ, which isn't calculated. Correlations that make electrons heavier are left out."], "caution": "Some of these results are doubtful; see the notes after them.", "values": {"plasma_frequency_eV": 0.84, "rms_fermi_velocity_1e5_m_per_s": 4.2, "resistivity_times_mean_free_path_1e-16_ohm_m2": 349, "lowest_plasma_frequency_eV": 0.63, "highest_plasma_frequency_eV": 0.93, "resistivity_times_mean_free_path_along_best_axis_1e-16_ohm_m2": 330, "resistivity_times_mean_free_path_along_worst_axis_1e-16_ohm_m2": 393}, "structure": {"cell": {"a": 4.789, "c": 7.734}, "sites": [["Na", "2a", 0, 0, 0], ["Hg", "2b", "1/3", "2/3", 0.18], ["Sb", "2b", "1/3", "2/3", 0.7892]], "relaxed_in": "r²SCAN+rVV10", "starting_structure": "a calculated one from the Open Quantum Materials Database"}, "ground_state": {"method": "r²SCAN+rVV10", "program": "dft", "energy_above_hull_meV_per_atom": 0, "magnetic_order": "none"}, "notes_on_the_results": {"notes": ["The plasma frequency is 0.93 eV in the ab plane and 0.63 along c, with a root mean square of 0.84. On their own k-mesh, these sums have 0.040 states per eV and atom at the Fermi level.", "The resistivity times λ is 330 × 10⁻¹⁶ Ω m² in the ab plane and 393 along c, with a harmonic mean of 349.", "In this method it has few carriers, whose number rests on a slight overlap of the bands, so these figures are only rough.", "The remaining notes are on the crystal's structure and ground state.", "Only estimates put some other structures of this formula higher, so one may still be lower. They rest partly on a stored DFT result in the DFT code's r²SCAN, shifted by a fit to the scale of the DFT code's r²SCAN+rVV10, and partly on structures that a learned potential relaxed, and DFT didn't."]}, "run_times": {"this_property": ["r²SCAN+rVV10 single point with band energies, 2 runs (6 atoms, 320 k-points): 17 s (bands at 56 k-points) and 19 s (bands at 120 k-points) on 4 vCPUs (Intel Xeon).", "r²SCAN+rVV10 single point with band energies, 10 runs (6 atoms, 320 k-points): from 13 s (bands at 320 k-points) to 40 s (bands at 2,439 k-points) on 16 vCPUs (Intel Xeon), summing to 4.0 min.", "BoltzTraP2, band interpolation and Boltzmann transport, 5 runs (6 atoms, 4 bands): from 4 s (56 irreducible k-points) to 26 s (1,820 irreducible k-points) on 4 vCPUs (Intel Xeon), summing to 44 s.", "BoltzTraP2, band interpolation and Boltzmann transport (6 atoms, 4 bands, 4,878 irreducible k-points): 2.6 min on 32 vCPUs (AMD EPYC).", "Together these used 2.6 vCPU-hours."]}}